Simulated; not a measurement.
{"formula": "Ge8Se7S", "space_group": "P-1", "property": "point defect", "of": {"defect": "As on Ge's site", "site": ["Ge", "2i", 0.3495, 0.4641, 0.1214]}, "method": {"name": "HSE06 supercell at one k-point, with the atoms relaxed from where r²SCAN+rVV10 left them after a search in PBEsol, and corrected for its size, with r²SCAN+rVV10's changes of energy in a larger supercell of 192 atoms", "program": "VASP 6.6.1, with our DFT code for the band gap and the permittivities, and pydefect 0.10.1 for the correction", "known_error": "Twenty donors' levels were 0.13 eV from measured ones on average, but the eight deeper than 0.1 eV were 0.3 off and the worst 1.2; those tests had no larger supercell and no relaxation in the hybrid."}, "notes": ["Only the nearest neighbours are listed, so longer bonds may be left out. An element's sites are numbered in the order in which the structure lists them."], "caution": "The crystal's structure or ground state is in some doubt; see the notes after the results.", "values": {"host_band_gap_eV": 1.43, "stable_charges": [1, -1], "transition_levels": [{"charges": "+1/-1", "above_valence_band_eV": 0.92, "below_conduction_band_eV": 0.51}]}, "structure": {"cell": {"a": 8.805, "b": 8.805, "c": 11.539, "alpha": 73.81, "beta": 73.65, "gamma": 62.17}, "sites": [["Ge", "2i", 0.088, 0.2162, 0.1227], ["Ge", "2i", 0.0898, 0.4721, 0.6256], ["Ge", "2i", 0.1533, 0.0244, 0.8768], ["Ge", "2i", 0.1587, 0.7781, 0.3762], ["Ge", "2i", 0.3332, 0.7267, 0.6297], ["Ge", "2i", 0.3495, 0.4641, 0.1214], ["Ge", "2i", 0.4004, 0.2845, 0.8785], ["Ge", "2i", 0.409, 0.0274, 0.3754], ["Se", "2i", 0.0305, 0.5211, 0.1459], ["Se", "2i", 0.1023, 0.0964, 0.3512], ["Se", "2i", 0.1471, 0.1537, 0.6481], ["Se", "2i", 0.2808, 0.7701, 0.1469], ["Se", "2i", 0.358, 0.3437, 0.3496], ["Se", "2i", 0.3936, 0.4076, 0.6505], ["Se", "2i", 0.4698, 0.9778, 0.8529], ["S", "2i", 0.2156, 0.7361, 0.8467]], "relaxed_in": "r²SCAN+rVV10", "starting_structure": "an ordered model of a disordered alloy, made by putting other elements into a structure from the Materials Project or the Crystallography Open Database and relaxing it with the learned potential PET-OMat"}, "ground_state": {"method": "r²SCAN+rVV10", "program": "our DFT code", "energy_above_hull_meV_per_atom": 30, "magnetic_order": "none"}, "notes_on_the_results": {"notes": ["Charges from +1 to −1 were calculated, in a supercell of 96 atoms whose images lie 12.4 Å apart. There, at one mean-value k-point, away from Γ, VASP relaxed 36 defect structures with PBEsol, and then, with r²SCAN+rVV10, the best at each charge that the defect held. A relaxation stops, often at its first step in the second functional, once it is predicted to gain under 4 meV more in the first or 8 meV in the second, and that gain is counted. One that runs out of steps may have up to 50 meV left. The size correction (after Kumagai and Oba) uses a static permittivity of 17 to 22 by axis. Each of three sites of Ge had its own search through the charges. The numbers here are for the site Ge6, on which the defect costs least in r²SCAN+rVV10, to within 0.05 eV, at a charge of −1. Of the eight sites that Ge has, only three were calculated.", "VASP then relaxed the perfect cell and three of the defect's structures in HSE06, on the same lattice but without dispersion forces. The perfect cell's atoms moved by up to 0.02 Å, which gained 0.04 eV, and the defect's structures were given the same moves beforehand. The valence-band top is the perfect cell's highest level, moved by r²SCAN's step from its k-point to the true top. The gap of 1.43 eV is HSE06's by our DFT code on r²SCAN's structure, plus the 0.02 eV by which relaxing widened it at the cell's k-point.", "With r²SCAN+rVV10, VASP also relaxed the states that are stable or nearly so in a larger supercell, of 192 atoms whose images lie 16.4 Å apart, and corrected them likewise. That changed their energies by +0.01 eV at +1, +0.01 eV at 0 and −0.02 eV at −1. HSE06 wasn't run in that cell, and its energies at those charges are given the same changes.", "As the Fermi level rises through the gap, the defect's charge goes from +1 to −1. (+1/−1) lies 0.92 eV above the valence-band top and 0.51 eV below the conduction-band bottom. It takes more than one electron at once (negative U), and there the charge 0 lies 0.28 eV higher.", "Counting from the valence-band top, the study from r²SCAN+rVV10's energies, in HSE06's gap of 1.41 eV on r²SCAN's structure, has (+1/−1) at 0.88 eV.", "At a charge of +1, it has 3 Se at 2.43 Å, where Ge had 3 Se at 2.55 Å. At a charge of −1, it has 2 Se at 2.43 to 2.46 Å and 1 Ge at 2.57 Å, where Ge had 3 Se at 2.55 Å (of which 1 Se is now 3.53 Å away), and lies 0.8 Å off the site.", "The defect's own relaxation in HSE06 gained 0.02 eV at +1, 0.02 eV at 0 and 0.02 eV at −1.", "The following capture's numbers are only for information, and aren't settled, since one of its two states isn't counted as stable. At a charge of 0 the defect can capture an electron from the conduction-band bottom, which frees 0.79 eV. The atoms then move, by 12.5 amu^½ Å in mass-weighted distance, and give 0.71 eV to phonons, so the emission peaks at 0.08 eV. Of that relaxation, 0.03 eV is the correction for the cell's size, mostly for the ions' polarisation beyond it. The motion and its forces are only those within the cell. By the forces that set off that motion, the phonons' mean energy is 6 meV, and so the Huang–Rhys factor is 110. That makes the band 0.16 eV wide at half its height in the cold, and 0.45 eV at 300 K. The two states' parabolas cross 0.00 eV up, which is the classical barrier to capture without light. Any error in HSE06's gap passes into these energies. This capture is at the level (0/−1), 0.64 eV above the valence-band top and 0.79 eV below the conduction-band bottom. That isn't among the levels above, since the state at a charge of 0 misses being stable by 0.28 eV where it comes nearest. In that state, with one unpaired electron and 61% of the atoms' spin on one As and one Se, it has 3 Se at 2.42 to 2.86 Å, where Ge had 3 Se at 2.55 Å.", "The levels on the other sites are only for information, and are from r²SCAN+rVV10's energies in the first supercell, counted from HSE06's valence-band top. On Ge2 it costs 0.01 eV less in mid-gap, and has (+1/−1) at 0.95 eV. On Ge5 it costs 0.03 eV more in mid-gap, and has (+1/−1) at 1.05 eV, though not all of that is settled.", "The remaining notes are on the crystal's structure and ground state.", "At its size, the gap in r²SCAN+rVV10 is typically 20 to 40% too narrow, by our tests, and can be under half the real one."]}, "run_times": {"this_property": ["Our DFT code, r²SCAN single point, 2 runs (32 atoms): 56 s (18 k-points) and 95 s (60 k-points) on 4 vCPUs (Intel Xeon).", "Our DFT code, r²SCAN single point with band energies (32 atoms, 18 k-points, bands at 68 k-points): 4 s on one H100 GPU.", "Our DFT code, r²SCAN single point with band energies, 2 runs (32 atoms): 54 s (32 k-points, bands at 4 k-points) and 77 s (18 k-points, bands at 52 k-points) on 4 vCPUs (Intel Xeon 6975P-C).", "Our DFT code, HSE06 single point with band energies (32 atoms, 12 k-points, bands at 9 k-points): 14 min on 32 vCPUs (Intel Xeon).", "Our DFT code, r²SCAN DFPT Γ-point phonons, permittivity and Born charges with their ground state (32 atoms, 48 k-points, 100-point k-mesh for the density and further k-points of its own for the field's response): 9.6 min on 32 vCPUs (AMD EPYC).", "pydefect, finite-size charge corrections, 49 runs: 1 to 7 s each on 4 vCPUs, summing to 1.9 min.", "Its runs, timed or not, include those on the perfect crystal, and the semilocal search for the defect's structures."]}}